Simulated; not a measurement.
{"formula": "BiSb3Te3", "space_group": "R-3m", "property": "band gap", "method": {"name": "HSE06, without phonons or spin–orbit coupling, but for the values that name the coupling", "program": "dft", "known_error": "In our tests HSE06 closed several narrow gaps, of up to 0.3 eV, and an optical one of 0.75 eV. A zero can also be false where the real crystal has a lower symmetry."}, "notes": ["The calculation keeps the crystal's symmetry, so it could miss a gap that needs orbitals or charges to order, or atoms to pair."], "caution": "The crystal's structure or ground state is in some doubt; see the notes after the results.", "values": {"band_gap_eV": 0.0, "band_gap_with_spin_orbit_eV": 0.0}, "structure": {"cell": {"a": 4.338, "c": 84.821}, "sites": [["Bi", "6c", 0, 0, 0.0381], ["Sb", "6c", 0, 0, 0.1803], ["Sb", "6c", 0, 0, 0.2478], ["Sb", "6c", 0, 0, 0.4686], ["Te", "6c", 0, 0, 0.1052], ["Te", "6c", 0, 0, 0.3157], ["Te", "6c", 0, 0, 0.3959]], "relaxed_in": "r²SCAN+rVV10", "starting_structure": "a calculated one, made by putting other elements into a structure from the Materials Project or the Crystallography Open Database and relaxing it with the learned potential PET-OMat"}, "ground_state": {"method": "r²SCAN+rVV10", "program": "dft", "energy_above_hull_meV_per_atom": 6, "band_gap_eV": 0.0, "band_gap_with_spin_orbit_eV": 0.0, "magnetic_order": "none"}, "notes_on_the_results": {"notes": ["The bands touch, cross or nearly do, so any gap is under 0.05 eV.", "The band edges aren't followed once the gap has closed, so how far the bands overlap or have crossed is unknown.", "When HSE06 is made self-consistent with spin–orbit coupling, any gap is still under 0.05 eV.", "The remaining notes are on the crystal's structure and ground state.", "The ground state's bands, in r²SCAN+rVV10, touch or overlap only slightly, and that functional can close a real gap.", "Spin–orbit coupling takes the ground state's density of states at the Fermi level from 0.03 to 0.08 per eV per atom."]}, "run_times": {"this_property": ["HSE06 single point with band energies (14 atoms, 49 k-points, bands at 8 k-points): 3.1 min on 16 vCPUs (AMD EPYC 9R45).", "HSE06+SOC single point with band energies (14 atoms, 49 k-points, bands at 3 k-points): 3.6 h on 16 vCPUs (Intel Xeon).", "Together these used 58 vCPU-hours."]}}